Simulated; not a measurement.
{"film": "amorphous InGaZnO₄ of low density (5.53 g/cm³)", "defect": "an oxygen vacancy", "method": "Plane-wave PAW DFT in VASP 6.6.1, with the potentials In_d, Ga_d_GW, Zn, O and H, at 450 eV, in a periodic amorphous cell of about 72 metal atoms, made self-consistent at the one k-point (¼, ¼, ¼). Each run begins with a rough one in PBEsol, which in a charged cell gives a BRMIX warning, as it starts from neutral atoms. Every run is a single point at a structure that r²SCAN relaxed in our DFT code, in a cell that a learned potential had quenched. A defect's structure is a minimum from a search about one site. It needn't be the lowest there, nor its charge the stable one. The cell has one defect for about 100 O, and a uniform background cancels any charge. Its O are matched to the perfect film's by the least movement, which also names any vacant site, and a distance from the defect is from the nearest of that site and its H. The O K edge is the absorption of X-rays by one O's 1s electron, in the dipole approximation, as the mean of three polarisations. The cell is made self-consistent, without spin, with a whole 1s electron or half of one taken from that O and from the cell, in the meta-GGA r²SCAN or LAK. With that density held, the empty levels are found at four special k-points. A line's energy is its level, plus the cost in total energy of the whole hole in the same functional, plus one constant for each method, which puts crystalline ZnO's highest peak at 537.6 eV, the median of seven published spectra, which span 1.1 eV. Lines are Gaussians, 1 eV wide at half height, and there are no vibrations or excitations of a second electron. Everything is for 528 to 548 eV. The edge is where the cross-section first reaches 0.25 Mb, the mean energy is weighted by it, and a peak is a maximum that stands out by 3% of the highest. An initial-state shift is the depth of r²SCAN's 1s level with no hole, less the mean in the perfect cell. For that, the levels of the half of the atoms that lie furthest from the defect are aligned with the perfect cell's. The O is the hydroxyl's, or at a vacancy the one within 4 Å whose level the vacancy changes most, up or down. It's compared with the O at the same site of the perfect film. A film's spectrum would be the mean over all its O. In, Ga and Zn count as bonded to O within 2.65, 2.35 and 2.5 Å, and to H within 2.45, 2.2 and 2.25, and H to O within 1.3.", "film's_making": "The film is modelled by 8 cubic, periodic and stoichiometric cells of 168 atoms, with no surface and no hydrogen of their own. A learned potential cooled each from a melt, at 10 K/ps from 1,900 to 700 K, in a swollen box that it then released, which left it less dense, with wider voids. r²SCAN relaxed the cells to zero pressure, though a cube keeps a shear stress of about 1 GPa, and aged them: it put a vacancy (neutral, and +2) or a proton at each O, or a hydride beside each metal atom, relaxed, undid that and relaxed again, and kept any form that was over 0.04 eV lower with no O–O or metal–metal bond. A wider search can still find lower ones. A sputtered or ALD film isn't made so, and its structure may differ.", "known_errors": "At three sites in r²SCAN with a whole hole, a 3×3×3 mesh in place of the four k-points changed the cross-section by 1% on average, and moved the edge and peaks by at most 0.1 eV, though a faint peak can come or go. No larger cell was tried, and no second code has repeated a spectrum.", "lab_check": "Six measured peaks of crystalline β-Ga₂O₃, In₂O₃ and Mg(OH)₂ were compared with our nearest ones. On the scale that we had fixed beforehand, from the highest peaks of ZnO and MgO, r²SCAN's with a whole hole were 1.0 eV off on average, or 30% of the peaks' spacing, which misses our bar of 15%. That matched different peaks of MgO, so after seeing the spectra we set the scale here on ZnO alone. On it the miss is 0.5 eV (15%) with a whole hole in either functional, which is no fresh test. Half a hole does as well on the oxides, but gives no separate first peak in the hydroxide. The heights weren't checked, and we found no measured spectrum of a film like these or of a defect.", "series": "O K edges: oxygen vacancies in amorphous InGaZnO₄ of low density (5.53 g/cm³)", "cell": {"name": "cell 7, site 152", "atoms_with_no_defect": "In24 Ga24 Zn24 O96", "side_Å": 13.14, "film's_density_g/cm³": 5.53}, "charge": "0", "metals_about_the_vacant_site_in_the_perfect_film": "InGaZn2", "atoms_within_4_Å_of_the_defect_or_described_below,_by_their_numbers_in_this_cell,_xyz_in_Å": "the vacant site: 0.00 0.00 0.00; In 12: 1.83 0.21 -0.42; Zn 50: 0.63 -0.93 1.64; O 80: -1.93 -0.62 -0.53; Zn 55: -1.85 1.02 0.54; Ga 40: -0.76 -0.78 -1.97; O 104: -0.65 0.56 2.14; O 92: 1.01 -1.29 -2.10; O 86: -0.99 0.92 -2.74; O 107: 1.95 1.49 -2.07; O 142: 2.54 -0.91 2.04; O 98: -2.30 2.42 -0.70; O 75: 0.02 -2.60 2.50; Zn 66: 0.19 2.16 2.89; Ga 42: 0.43 2.16 -2.88; O 164: -1.86 -2.09 -2.65; O 145: 3.41 1.84 0.32; O 91: -3.53 0.59 1.56; O 161: 3.81 -0.77 -0.70; In 11: -2.12 -0.30 3.37; Ga 47: -2.69 1.77 -2.37", "about_this_form": ["In r²SCAN this form's highest filled level lies 0.3 to 0.7 eV under the conduction edge. "], "O": "atom 142", "is": "the most changed O within 4 Å", "neighbours_(and_how_many_O_each_metal_has)": "Zn at 1.95 Å (3 O), Zn at 1.95 Å (4 O), In at 2.08 Å (5 O)", "from_the_defect_Å": 3.38, "in_the_perfect_film": "Zn at 1.98 Å (4 O), Zn at 2.00 Å (4 O), In at 2.16 Å (5 O), In at 2.20 Å (6 O)", "moved_from_there_Å": 0.61, "initial-state_shift_in_r²SCAN_eV": -0.46, "of_which_the_change_from_the_perfect_film_eV": -0.69, "absorption_in_the_perfect_film": {"cross-section_in_Mb_at_every_0.5_eV_from_528_eV": {"r²SCAN, whole hole": "0.00 0.00 0.00 0.00 0.00 0.01 0.03 0.09 0.20 0.37 0.64 0.97 1.12 0.99 0.82 0.89 1.07 1.15 0.98 0.74 0.67 0.68 0.58 0.50 0.49 0.44 0.40 0.40 0.41 0.40 0.35 0.29 0.24 0.23 0.26 0.29 0.30 0.30 0.31 0.31 0.32", "r²SCAN, half a hole": "0.00 0.00 0.00 0.00 0.01 0.03 0.07 0.15 0.24 0.37 0.59 0.86 1.01 0.91 0.82 0.91 1.15 1.31 1.27 1.09 1.00 0.90 0.74 0.68 0.65 0.58 0.54 0.55 0.57 0.51 0.42 0.33 0.29 0.30 0.33 0.34 0.33 0.34 0.33 0.33 0.37", "LAK, whole hole": "0.00 0.00 0.00 0.00 0.00 0.01 0.03 0.10 0.21 0.40 0.70 1.01 1.08 0.91 0.82 0.93 1.06 1.06 0.89 0.70 0.64 0.63 0.55 0.51 0.49 0.41 0.37 0.37 0.39 0.38 0.34 0.28 0.24 0.23 0.26 0.29 0.30 0.29 0.30 0.31 0.33"}, "peaks_in_eV_(and_Mb)": {"r²SCAN, whole hole": "534.0 (1.12), 536.4 (1.15)", "r²SCAN, half a hole": "534.0 (1.01), 536.7 (1.32)", "LAK, whole hole": "533.8 (1.09), 536.2 (1.08)"}, "edge_eV": {"r²SCAN, whole hole": 532.16, "r²SCAN, half a hole": 532.07, "LAK, whole hole": 532.12}, "mean_energy_eV": {"r²SCAN, whole hole": 538.16, "r²SCAN, half a hole": 538.43, "LAK, whole hole": 538.12}}, "absorption_with_the_defect": {"cross-section_in_Mb_at_every_0.5_eV_from_528_eV": {"r²SCAN, whole hole": "0.00 0.00 0.00 0.01 0.04 0.13 0.28 0.41 0.49 0.54 0.62 0.71 0.71 0.78 0.82 0.82 0.83 0.80 0.81 0.87 0.77 0.62 0.52 0.42 0.36 0.37 0.37 0.34 0.31 0.30 0.29 0.30 0.33 0.33 0.33 0.36 0.39 0.38 0.35 0.36 0.38", "r²SCAN, half a hole": "0.00 0.00 0.02 0.06 0.12 0.22 0.34 0.44 0.53 0.57 0.64 0.64 0.72 0.84 0.88 0.90 0.98 0.96 1.01 1.09 1.02 0.87 0.68 0.54 0.50 0.50 0.46 0.41 0.38 0.35 0.36 0.38 0.38 0.37 0.40 0.43 0.42 0.38 0.38 0.39 0.40", "LAK, whole hole": "0.00 0.00 0.00 0.01 0.06 0.15 0.29 0.39 0.47 0.54 0.67 0.72 0.71 0.78 0.80 0.78 0.80 0.79 0.81 0.85 0.73 0.58 0.50 0.40 0.35 0.35 0.34 0.31 0.29 0.28 0.28 0.31 0.32 0.33 0.34 0.36 0.37 0.35 0.34 0.36 0.37"}, "peaks_in_eV_(and_Mb)": {"r²SCAN, whole hole": "535.9 (0.83), 537.5 (0.87), 546.1 (0.39)", "r²SCAN, half a hole": "537.5 (1.09), 545.6 (0.43)", "LAK, whole hole": "533.3 (0.73), 537.4 (0.85), 545.9 (0.37)"}, "edge_eV": {"r²SCAN, whole hole": 530.92, "r²SCAN, half a hole": 530.64, "LAK, whole hole": 530.85}, "mean_energy_eV": {"r²SCAN, whole hole": 538.17, "r²SCAN, half a hole": 538.19, "LAK, whole hole": 538.08}}, "change_from_the_perfect_film_eV": {"edge": {"r²SCAN, whole hole": -1.24, "r²SCAN, half a hole": -1.44, "LAK, whole hole": -1.27}, "mean energy": {"r²SCAN, whole hole": 0.0, "r²SCAN, half a hole": -0.24, "LAK, whole hole": -0.03}}, "run_times": ["r²SCAN ground state, with core levels and field gradients, in VASP, 2 runs (167 to 168 atoms): 681 to 751 s each on 16 vCPUs (AMD EPYC, Intel Xeon).", "r²SCAN single point with a core hole, and its absorption at that density, in VASP, 2 runs (167 to 168 atoms): 2,359 to 2,886 s each on 16 vCPUs (AMD EPYC, Intel Xeon).", "r²SCAN single point with half a core hole, and its absorption at that density, in VASP, 2 runs (167 to 168 atoms): 2,145 to 2,469 s each on 16 vCPUs (AMD EPYC, Intel Xeon).", "LAK single point with a core hole, and its absorption at that density, in VASP, 2 runs (167 to 168 atoms): 2,445 to 2,577 s each on 16 vCPUs (Intel Xeon).", "LAK ground state, with core levels and field gradients, in VASP, 2 runs (167 to 168 atoms): 753 to 819 s each on 16 vCPUs (AMD EPYC, Intel Xeon)."]}